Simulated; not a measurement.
{"formula": "NaCrGe2O6", "space_group": "C2/c", "property": "lattice thermal conductivity", "of": {"temperature_K": 300}, "method": {"name": "the phonons' Boltzmann equation with three-phonon, four-phonon and isotope scattering but none by spins, and wave-like tunnelling between branches, on forces from r²SCAN+U", "program": "The DFT code, phono3py 4.13 and FourPhonon 1.3, with our own scripts for the force constants", "known_error": "In our test of r²SCAN near 300 K on 44 crystals that are bonded in three dimensions, it lay typically 13% above single crystals' measured values and 50% above polycrystals', and one in ten was off by a factor of 2. None of those was a metal or a magnet, or held hydrogen."}, "notes": ["The conductivity is a mean over directions, for the perfect lattice as it is at 0 K, whether or not that survives to this temperature.", "The force constants were fitted to the forces in 70 randomly displaced supercells, with Born charges found by perturbation theory with PBEsol+U, on the crystal as relaxed in that, with a U of 2.8 eV on Cr.", "The forces are those of the ferromagnetic state that was calculated, at 0 K. Heat that the spins carry is left out, and so is their scattering of phonons. That scattering would lower the lattice's part, above all where the spins are disordered. In our test at 300 K, MnF₂, MnO and MnTe, and NiO and Fe₂O₃ with a U, came out at 0.7 to 1.4 times their measured conductivities, but Cr₂O₃ at 3.4 times.", "The strongest bonds set the cubic forces' share, which says little of a loosely held atom.", "The carriers' medians are weighted by the heat that each mode carries, and that of the free path needn't be the product of the other two. These medians follow whichever modes still carry the heat, so more scattering can raise them.", "Branches are counted from the lowest at each wavevector.", "The phonons' mesh has 350 wavevectors, and a listed mode's share of the heat is that of all its equivalent wavevectors together. The modes nearest Γ also stand for the longer waves that the mesh misses, so their shares, and those of the lowest frequencies, depend on the mesh. The four-phonon rates are sampled at random, so the lifetime and share of a mode that is scattered mostly that way can be far off.", "Tunnelling between branches is in the conductivity, and is left out of the shares of the heat and of the medians.", "An element's sites are numbered in the order in which the structure lists them.", "The heat capacity and the diffusivity too are the vibrations' alone.", "Wavevectors q are in the reciprocal axes of the conventional cell.", "The remaining notes are on the crystal's structure and ground state.", "In our tests on oxides, the gap in r²SCAN with a U missed measured ones by 0.5 eV on average, and was about as often too wide as too narrow.", "r²SCAN+U can choose the wrong magnetic order, or give one to a crystal that really has none."], "caution": "The crystal's structure or ground state is in some doubt; see the notes after the results.", "values": {"conductivity_W_per_m_K": 4.6, "conductivity_by_axis_W_per_m_K": {"a": 3.9, "b": 4.1, "c": 5.8}, "principal_conductivities_W_per_m_K": [3.8, 4.1, 5.8], "isotopically_pure_conductivity_W_per_m_K": 4.6, "conductivity_in_100_nm_grains_W_per_m_K": 3.5, "conductivity_by_axis_within_one_100_nm_grain_W_per_m_K": {"a": 2.8, "b": 3.0, "c": 4.7}, "frequency_below_which_heat_is_carried_in_100_nm_grains_cm-1": {"50%": 85, "90%": 261}, "percent_of_heat_by_the_lowest_three_branches_in_100_nm_grains": 61, "lattice_thermal_diffusivity_mm2_per_s": 1.7, "isochoric_heat_capacity_MJ_per_m3_K": 2.65, "heat_carriers": {"median_free_path_nm": 23, "median_speed_km_per_s": 3.4, "median_lifetime_ps": 6.5, "percent_of_heat_capacity_that_carries_half_the_heat": 0.76}, "frequency_below_which_heat_is_carried_cm-1": {"50%": 69, "90%": 217}, "percent_of_heat_by_frequency_cm-1": {"0 to 50": 35, "50 to 100": 34, "100 to 150": 11, "150 to 200": 8, "200 to 250": 4, "250 to 300": 2, "300 to 350": 1, "over 350": 5}, "percent_of_heat_by_branch": {"1": 19, "2": 32, "3": 20, "4": 4, "5": 2, "6": 1, "7 to 60": 22}, "modes_that_carry_the_most_heat": [{"branch": 3, "at": "q = (1/5, 0, 0)", "equivalent_wavevectors": 2, "frequency_cm-1": 47, "speed_km_per_s": 6.5, "lifetime_ps": 22, "percent_of_heat": 3.7}, {"branch": 2, "at": "q = (1/5, 1/5, 0)", "equivalent_wavevectors": 4, "frequency_cm-1": 37, "speed_km_per_s": 3.5, "lifetime_ps": 40, "percent_of_heat": 3.7}, {"branch": 2, "at": "q = (0, 0, 1/7)", "equivalent_wavevectors": 2, "frequency_cm-1": 33, "speed_km_per_s": 3.5, "lifetime_ps": 41, "percent_of_heat": 2.8}, {"branch": 2, "at": "q = (0, 1/5, 0)", "equivalent_wavevectors": 2, "frequency_cm-1": 31, "speed_km_per_s": 4.0, "lifetime_ps": 37, "percent_of_heat": 2.7}, {"branch": 3, "at": "q = (0, 1/5, 0)", "equivalent_wavevectors": 2, "frequency_cm-1": 46, "speed_km_per_s": 6.0, "lifetime_ps": 16, "percent_of_heat": 2.6}, {"branch": 2, "at": "q = (1/5, 0, −1/7)", "equivalent_wavevectors": 2, "frequency_cm-1": 39, "speed_km_per_s": 4.1, "lifetime_ps": 30, "percent_of_heat": 2.6}, {"branch": 2, "at": "q = (1/5, 1/5, −1/7)", "equivalent_wavevectors": 4, "frequency_cm-1": 49, "speed_km_per_s": 3.8, "lifetime_ps": 20, "percent_of_heat": 2.4}, {"branch": 3, "at": "q = (1/5, 1/5, 0)", "equivalent_wavevectors": 4, "frequency_cm-1": 67, "speed_km_per_s": 5.7, "lifetime_ps": 8.8, "percent_of_heat": 2.2}], "heat_capacity_weighted_anharmonic_linewidth_percent_of_frequency": 2.3, "cubic_forces_at_classical_thermal_displacements_percent_of_harmonic": 15, "four_phonon_percent_of_heat_carrying_phonons_scattering": 15, "tunnelling_percent_of_conductivity": 12}, "structure": {"cell": {"a": 9.94, "b": 8.828, "c": 5.461, "beta": 107.35}, "sites": [["Na", "4e", 0, 0.1955, 0.25], ["Cr", "4e", 0, 0.588, 0.25], ["Ge", "8f", 0.2097, 0.0967, 0.772], ["O", "8f", 0.1055, 0.4176, 0.1285], ["O", "8f", 0.1369, 0.0167, 0.9975], ["O", "8f", 0.1394, 0.2739, 0.6849]], "relaxed_in": "r²SCAN+U (U = 1 eV on Cr)", "starting_structure": "a measured one from the Crystallography Open Database"}, "ground_state": {"method": "r²SCAN+U", "program": "dft", "energy_above_hull_meV_per_atom": 0, "magnetic_order": "ferromagnetic", "kind_of_order_is_decided_in_this_method": false}, "notes_on_the_results": {"notes": ["The direction of the lowest principal value lies 6° from the normal to b and c.", "The conductivity would be 18% higher without four-phonon scattering, and 1% lower in the relaxation-time approximation.", "Our own correction for the longest sound waves, which phono3py's mesh samples poorly, gives 14% of the conductivity.", "The grains' walls are taken to scatter every phonon. The conductivity in grains includes 0.54 W/(m K) of tunnelling, which was calculated again with the walls' scattering added to the modes' widths. The values by axis within one grain include tunnelling.", "Tunnelling isn't calculated again for the mean values without four-phonon scattering and with one isotope of each element, but is held at 0.54 W/(m K).", "By the fitted force constants, the lowest optical mode at Γ is 91 cm⁻¹, with 58% of its kinetic energy on O (53% on O2) and 41% on Ge; and the lowest mode of the waves that double the cell, at the zone-boundary point q = (1, 0, 0), is 55 cm⁻¹, with 61% of its kinetic energy on O (45% on O2) and 22% on Ge. A mode can be low because its atoms are heavy, so these shares needn't show which atom is held most loosely.", "A separate calculation of its harmonic spectrum, by frozen waves, found no imaginary mode at its own wavevectors.", "The remaining notes are on the crystal's structure and ground state.", "The magnetic order is undecided, since the lowest states are too close to rank with confidence.", "The gap depends on the order: in r²SCAN+U and on the same k-points, another state, with opposed spins and no net moment, has a gap that is 0.12 eV wider."]}, "run_times": {"this_property": ["Drawing of randomly displaced supercells: 2 s on 4 vCPUs (AMD EPYC).", "r²SCAN+U single point, 74 runs (spin-polarised): from 13 s (60 atoms, 6 k-points) to 54 s (100 atoms, 2×2×2 k-mesh) on 16 vCPUs, summing to 32 min.", "PBEsol+U single point (20 atoms, 45 k-points, spin-polarised): 15 s on 4 vCPUs (AMD EPYC).", "PBEsol+U single point (20 atoms, 168 k-points, spin-polarised): 14 s on 16 vCPUs (AMD EPYC).", "PBEsol+U relaxation (20 atoms, 45 k-points, spin-polarised, 5 steps): 11 s on 16 vCPUs (AMD EPYC).", "PBEsol+U single point with band energies, 3 runs (20 atoms, 168 k-points, spin-polarised): from 17 s (bands at 34 k-points) to 21 s (bands at 107 k-points) on 16 vCPUs (AMD EPYC), summing to 57 s.", "PBEsol+U DFPT permittivity and Born charges with their ground state (20 atoms, 60 k-points, further k-points of its own for the field's response, spin-polarised): 50 s on 16 vCPUs (AMD EPYC).", "phono3py and FourPhonon, phonon Boltzmann transport with three-phonon scattering and randomly sampled four-phonon processes, after a fit of force constants to given forces (20 atoms, 350 three-phonon q-points): 6.1 min on 16 vCPUs (AMD EPYC).", "Together these used 11 vCPU-hours."]}}